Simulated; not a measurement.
{"formula": "Ta3Nb3Sn2", "space_group": "Pmm2", "property": "optical response and colour of a metal", "method": {"name": "r²SCAN", "program": "dft", "known_error": "In our tests on 21 metals, its reflectance near 633 nm missed the measured one by 4 percentage points in the median, but by 19 to 28 in copper, TiN and AuAl₂, and in an earlier test by 38 in VN."}, "notes": ["The spectrum is that of independent particles, without local fields or spin–orbit coupling. The free electrons' damping isn't calculated, but taken as 0.1 eV. The transitions between bands are smeared by 0.1 eV, and their lifetimes, which would smooth peaks and dips, are left out.", "A reflectance is a flat surface's at normal incidence, and the colour is that of its mirror reflection in daylight. They and ε are means over polarisations. The film is free-standing and has that mean ε, and the sunlight is AM1.5G. The sphere is far smaller than the wavelength, and a value for a range is a mean over photon energy.", "The lowest plasmon is taken as the first energy at which ε₁ rises through zero with an ε₂ under 2, or under 5 if that zero is sharp. The strongest peak of energy loss can lie far higher. Over 8 eV ε₁ often grazes zero, so the plasmon can be many eV wide, and another zero could have counted. Its energy hasn't been tested against measurement."], "values": {"unscreened_plasma_energy_of_free_electrons_eV": 3.44, "least_unscreened_plasma_energy_over_polarisations_eV": 3.33, "polarisation_of_plasmon_and_onset": "none, as they are those of the mean ε", "lowest_plasmon_eV": 19.29, "interband_onset_eV": null, "reflectance_percent": {"450 nm": 52, "550 nm": 55, "633 nm": 56, "650 nm": 56}, "permittivity_at_633_nm": {"ε1": 2.4, "ε2": 26}, "interband_ε2": {"0.5 eV": 74, "0.75 eV": 45, "1 eV": 31, "1.25 eV": 31, "1.5 eV": 31, "2 eV": 25, "3 eV": 19, "5 eV": 10}, "colour_CIELAB": {"L*": 79, "a*": 0, "b*": 3, "C*": 3}, "sunlight_absorbed_by_an_opaque_piece_percent": 42, "daylight_through_a_10_nm_film_percent": 19, "width_of_hyperbolic_range_eV": 0.0, "absorption_of_a_small_sphere_in_water_um2_per_um3": {"400 to 700 nm": 11, "700 to 1350 nm": 4.5}, "mean_interband_ε2_from_800_to_2500_nm": 39}, "structure": {"cell": {"a": 5.235, "b": 5.358, "c": 5.303}, "sites": [["Ta", "1a", 0, 0, 0], ["Ta", "2h", 0.5, 0.247, 0.2416], ["Nb", "1a", 0, 0, 0.4876], ["Nb", "2f", 0.2537, 0.5, 0.7445], ["Sn", "1b", 0, 0.5, 0.2447], ["Sn", "1c", 0.5, 0, 0.7416]], "relaxed_in": "r²SCAN", "starting_structure": "a calculated one from the Open Quantum Materials Database"}, "ground_state": {"method": "r²SCAN", "program": "dft", "energy_above_hull_meV_per_atom": 2, "magnetic_order": "none"}, "notes_on_the_results": {"notes": ["The free electrons' plasma energy is 3.44 eV (3.6 along a, 3.4 along b and 3.3 along c). The mean ε₁ first rises through zero at 1.04 eV, but with an ε₂ of 31 that is too damped to count as a plasmon. The lowest zero that is sharp, or has little loss, is the plasmon at 19.29 eV.", "The mean ε₂ of the transitions between bands is already over 1 at 0.3 eV, the lowest energy that is looked at, so no onset is given. A clear window, in which it stays under 1 just above the plasmon, is looked for only where the plasmon lies under 5 eV.", "At 633 nm, by axis, ε is −0.59 + 31i along a, 4.2 + 21i along b and 3.6 + 26i along c. Depending on the polarisation, it reflects 61% along a, 52% along b and 56% along c, a contrast of 9 points.", "The absorption of a small sphere of it in water has no strong, clear peak between 0.5 and 5 eV, but rises to 51 μm² per μm³ by 5 eV. The sphere's plasmon needs ε₁ near −3.5 and a small ε₂.", "From 1.95 eV to 2.44 eV, ε₁ is negative for one polarisation and positive for another, and that is the widest of several such stretches. But to count as hyperbolic it has to be larger in size than ε₂ in both, and no such range is 0.05 eV wide. Within that stretch it comes nearest at 2.04 eV, where ε is −1.8 + 27i along a, 4.6 + 21i along b and 3.5 + 26i along c."]}, "run_times": {"this_property": ["r²SCAN single point with independent-particle optics (8 atoms, 392 k-points, 196-point k-mesh for the optics, 128 bands, k·p interpolation between the k-points): 85 s on 4 vCPUs (AMD EPYC)."]}}